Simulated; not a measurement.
{"formula": "VRu2Zn", "space_group": "Fm-3m", "property": "plasma frequency and Fermi velocity", "method": {"name": "r²SCAN", "program": "The DFT code and BoltzTraP2 26.3.1", "known_error": "In our tests on 28 metals, its plasma frequencies missed the measured ones by 13% in the median and were mostly too high, most of all in the magnets Fe and FeSn, at 1.7 and 2.6 times the measured."}, "notes": ["BoltzTraP2 interpolated the bands from 328 irreducible k-points. The sums over the Fermi surface are at 300 K, without spin–orbit coupling. The plasma frequency is Drude's, unscreened. All electrons are taken to have one mean free path λ, which isn't calculated. Correlations that make electrons heavier are left out."], "values": {"plasma_frequency_eV": 4.89, "rms_fermi_velocity_1e5_m_per_s": 3.83, "resistivity_times_mean_free_path_1e-16_ohm_m2": 8.55}, "structure": {"cell": {"a": 5.962}, "sites": [["V", "4a", 0, 0, 0], ["Ru", "8c", 0.25, 0.25, 0.25], ["Zn", "4b", 0.5, 0.5, 0.5]], "relaxed_in": "r²SCAN", "starting_structure": "a calculated one from the Alexandria database"}, "ground_state": {"method": "r²SCAN", "program": "dft", "energy_above_hull_meV_per_atom": 20, "magnetic_order": "none"}, "notes_on_the_results": {"notes": ["On their own k-mesh, these sums have 0.83 states per eV and atom at the Fermi level."]}, "run_times": {"this_property": ["r²SCAN single point with band energies, 5 runs (4 atoms, 1,024 k-points): from 6 s (bands at 56 k-points) to 15 s (bands at 320 k-points) on 4 vCPUs (Intel Xeon), summing to 51 s.", "BoltzTraP2, band interpolation and Boltzmann transport, 3 runs (4 atoms, 3 bands): from 8 s (56 irreducible k-points) to 9 s (145 irreducible k-points) on 4 vCPUs (Intel Xeon), summing to 25 s.", "Together these used 5.1 vCPU-minutes."]}}